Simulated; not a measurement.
{"formula": "Re3B", "space_group": "Cmcm", "property": "formation and cohesive energy", "units": {"formation energy": "eV per atom", "cohesive energy": "eV per atom"}, "notes": ["The measured volume is a single paper's, mostly at room temperature, and other papers' can differ from it by 1 or 2%.", "These energies are for 0 K, without zero-point motion, and without spin–orbit coupling unless their method names it.", "The starting structure is a measured one from the Crystallography Open Database, with 8 atoms in the primitive cell.", "This is the usual orthorhombic Re₃B. A monoclinic form has been made under high pressure, of which we have no coordinates.", "A method without structure_from relaxed the crystal itself. Its time sums all of its runs on this crystal, with any search of magnetic orders. A method with structure_from starts from that ground state, whose runs its time leaves out, and so does one with relaxed_again_from, which then relaxes the crystal by its own method. Runs on elements and free atoms, which many crystals share, are mostly left out too. Machines differ, so like runs' times can differ severalfold. K-points are counted before symmetry."], "calculated": {"the local density approximation": [{"method": "LDA", "program": "our DFT code", "notes": ["Its PAW files were made for PBE, and in tests two programs' LDA formation energies typically differed by 0.01 eV per atom, and by 0.02 in oxides."], "values": {"formation energy": -0.219}, "volume_above_measured_percent": -1.5, "vCPU_hours": 0.13, "longest_run": "Our DFT code, LDA single point (8 atoms, 960 k-points): 19 s on 4 vCPUs (AMD EPYC)"}], "GGAs": [{"method": "BLYP", "program": "our DFT code", "values": {"formation energy": -0.123}, "volume_above_measured_percent": 6.6, "vCPU_hours": 0.13, "longest_run": "Our DFT code, BLYP relaxation (8 atoms, 432 k-points, 6 steps): 19 s on 4 vCPUs (Intel Xeon)"}, {"method": "PBE", "program": "our DFT code", "values": {"formation energy": -0.206}, "volume_above_measured_percent": 2.5, "vCPU_hours": 0.16, "longest_run": "Our DFT code, PBE single point with band energies (8 atoms, 432 k-points, bands at 360 k-points): 18 s on 4 vCPUs (Intel Xeon)"}, {"method": "PBEsol", "program": "our DFT code", "values": {"formation energy": -0.228}, "volume_above_measured_percent": 0.0, "vCPU_hours": 0.13, "longest_run": "Our DFT code, PBEsol relaxation (8 atoms, 432 k-points, 6 steps): 18 s on 4 vCPUs (Intel Xeon)"}, {"method": "revPBE", "program": "our DFT code", "values": {"formation energy": -0.205}, "volume_above_measured_percent": 3.3, "vCPU_hours": 0.15, "longest_run": "Our DFT code, revPBE relaxation (8 atoms, 432 k-points, 8 steps): 21 s on 4 vCPUs (Intel Xeon)"}, {"method": "RPBE", "program": "our DFT code", "values": {"formation energy": -0.204}, "volume_above_measured_percent": 3.6, "vCPU_hours": 0.11, "longest_run": "Our DFT code, RPBE relaxation (8 atoms, 432 k-points, 6 steps): 19 s on 4 vCPUs (Intel Xeon)"}], "GGAs with dispersion forces": [{"method": "BEEF-vdW", "program": "VASP 6.6.1", "values": {"formation energy": -0.212}, "volume_above_measured_percent": 2.7}, {"method": "optB86b-vdW", "program": "VASP 6.6.1", "values": {"formation energy": -0.2}, "volume_above_measured_percent": 1.6}, {"method": "optB88-vdW", "program": "VASP 6.6.1", "values": {"formation energy": -0.168}, "volume_above_measured_percent": 3.1}, {"method": "PBE+D3", "program": "our DFT code", "values": {"formation energy": -0.229}, "volume_above_measured_percent": 0.5, "vCPU_hours": 0.13, "longest_run": "Our DFT code, PBE+D3 single point with band energies (8 atoms, 432 k-points, bands at 396 k-points): 18 s on 4 vCPUs (Intel Xeon)"}, {"method": "rev-vdW-DF2", "program": "VASP 6.6.1", "values": {"formation energy": -0.198}, "volume_above_measured_percent": 1.6}, {"method": "revPBE+D3", "program": "our DFT code", "values": {"formation energy": -0.252}, "volume_above_measured_percent": -0.4, "vCPU_hours": 0.12, "longest_run": "Our DFT code, revPBE+D3 relaxation (8 atoms, 432 k-points, 6 steps): 17 s on 4 vCPUs (Intel Xeon)"}, {"method": "rVV10", "program": "VASP 6.6.1", "values": {"formation energy": -0.172}, "volume_above_measured_percent": 4.9}, {"method": "vdW-DF-cx", "program": "VASP 6.6.1", "values": {"formation energy": -0.214}, "volume_above_measured_percent": 0.7}, {"method": "vdW-DF2", "program": "VASP 6.6.1", "values": {"formation energy": -0.106}, "volume_above_measured_percent": 8.9}, {"method": "vdW-DF3-opt2", "program": "VASP 6.6.1", "values": {"formation energy": -0.199}, "volume_above_measured_percent": 1.4}], "meta-GGAs": [{"method": "MS2", "program": "VASP 6.6.1", "values": {"formation energy": -0.159}, "volume_above_measured_percent": -0.5}, {"method": "revTPSS", "program": "VASP 6.6.1", "notes": ["In our tests this functional took one or more elements, which it isn't run on, to energies that seem too low by over 0.1 eV per atom. A compound could do the same."], "values": {"formation energy": -0.242}, "volume_above_measured_percent": -0.3}, {"method": "r²SCAN", "program": "our DFT code", "values": {"formation energy": -0.226, "cohesive energy": 7.43}, "volume_above_measured_percent": 0.9, "vCPU_hours": 0.17, "longest_run": "Our DFT code, r²SCAN single point (8 atoms, 864 k-points): 18 s on 4 vCPUs (Intel Xeon)"}, {"method": "r²SCAN", "program": "VASP 6.6.1", "values": {"formation energy": -0.224, "cohesive energy": 7.31}, "volume_above_measured_percent": 0.8, "notes_on_the_results": {"notes": ["With this program's PAW files, the cohesive energies of rhenium and some actinides lie 0.1 eV per atom or more from another program's."]}}, {"method": "r²SCAN+D3", "program": "our DFT code", "values": {"formation energy": -0.236}, "volume_above_measured_percent": 0.0, "vCPU_hours": 0.23, "longest_run": "Our DFT code, r²SCAN+D3 single point (8 atoms, 960 k-points): 22 s on 4 vCPUs (AMD EPYC)"}, {"method": "r²SCAN+D4", "program": "our DFT code", "values": {"formation energy": -0.237}, "volume_above_measured_percent": 0.3, "vCPU_hours": 0.14, "longest_run": "Our DFT code, r²SCAN+D4 single point (8 atoms, 864 k-points): 18 s on 4 vCPUs (Intel Xeon)"}, {"method": "r²SCAN+rVV10", "program": "our DFT code", "values": {"formation energy": -0.229, "cohesive energy": 7.8}, "volume_above_measured_percent": 0.2, "vCPU_hours": 0.2, "longest_run": "Our DFT code, r²SCAN+rVV10 single point (8 atoms, 960 k-points): 19 s on 4 vCPUs (Intel Xeon)"}, {"method": "r²SCAN+rVV10, corrected for spin–orbit coupling", "program": "our DFT code", "structure_from": "r²SCAN+rVV10", "spin_orbit_shift_from": {"formation energy": "r²SCAN+rVV10+SOC in our DFT code"}, "values": {"formation energy": -0.196}, "vCPU_hours": 0.13, "longest_run": "Our DFT code, r²SCAN+rVV10+SOC single point with density of states (8 atoms, 192 k-points, 1,536-point k-mesh for the density of states): 30 s on 16 vCPUs (AMD EPYC)"}, {"method": "r²SCAN, corrected for spin–orbit coupling", "program": "our DFT code", "structure_from": "r²SCAN", "spin_orbit_shift_from": {"formation energy": "r²SCAN+SOC in our DFT code"}, "values": {"formation energy": -0.193}, "vCPU_hours": 0.058, "longest_run": "Our DFT code, r²SCAN+SOC single point with density of states (8 atoms, 192 k-points, 1,536-point k-mesh for the density of states): 13 s on 16 vCPUs (AMD EPYC)"}], "hybrid functionals": [{"method": "B3LYP", "program": "our DFT code", "values": {"formation energy": -0.182}, "volume_above_measured_percent": 3.4, "vCPU_hours": 2.2, "longest_run": "Our DFT code, B3LYP single point (8 atoms, 108 k-points, spin-polarised): 3.3 min on 16 vCPUs (AMD EPYC)"}, {"method": "HSE06", "program": "our DFT code", "values": {"formation energy": -0.26}, "volume_above_measured_percent": -0.2, "vCPU_hours": 1.7, "longest_run": "Our DFT code, HSE06 relaxation (8 atoms, 108 k-points, 7 steps): 2.7 min on 16 vCPUs (AMD EPYC)"}, {"method": "HSE06+D3", "program": "our DFT code", "values": {"formation energy": -0.287}, "volume_above_measured_percent": -2.8, "vCPU_hours": 3.0, "longest_run": "Our DFT code, HSE06+D3 relaxation (8 atoms, 144 k-points, 7 steps): 5.7 min on 16 vCPUs (AMD EPYC)"}, {"method": "HSEsol", "program": "our DFT code", "values": {"formation energy": -0.273}, "volume_above_measured_percent": -1.7, "vCPU_hours": 2.1, "longest_run": "Our DFT code, HSEsol relaxation (8 atoms, 108 k-points, 7 steps): 4.6 min on 16 vCPUs (AMD EPYC)"}, {"method": "PBE0", "program": "our DFT code", "values": {"formation energy": -0.269}, "volume_above_measured_percent": -0.2, "vCPU_hours": 4.0, "longest_run": "Our DFT code, PBE0 relaxation (8 atoms, 108 k-points, 6 steps): 7.3 min on 16 vCPUs (AMD EPYC)"}, {"method": "r²SCAN0", "program": "our DFT code", "values": {"formation energy": -0.29}, "volume_above_measured_percent": -1.1, "vCPU_hours": 2.0, "longest_run": "Our DFT code, r²SCAN0 relaxation (8 atoms, 108 k-points, 9 steps): 3.4 min on 16 vCPUs (AMD EPYC)"}, {"method": "r²SCANh", "program": "our DFT code", "values": {"formation energy": -0.251}, "volume_above_measured_percent": 0.0, "vCPU_hours": 2.6, "longest_run": "Our DFT code, r²SCANh relaxation (8 atoms, 108 k-points, 7 steps): 4.5 min on 16 vCPUs (AMD EPYC)"}, {"method": "HSE06, corrected for spin–orbit coupling", "program": "our DFT code", "structure_from": "HSE06", "spin_orbit_shift_from": {"formation energy": "r²SCAN+SOC in our DFT code"}, "values": {"formation energy": -0.228}, "vCPU_hours": 0.053, "longest_run": "Our DFT code, r²SCAN+SOC single point with density of states (8 atoms, 192 k-points, 1,536-point k-mesh for the density of states): 12 s on 16 vCPUs (AMD EPYC)"}]}, "without_a_value": [{"methods": ["AM05 in VASP"], "why": "Our set-up doesn't run it."}, {"methods": ["LAK in VASP"], "why": "Our set-up doesn't run it."}, {"methods": ["SCAN in VASP"], "why": "Our set-up doesn't run it."}, {"methods": ["OFR2 in VASP"], "why": "Our set-up doesn't run it."}]}